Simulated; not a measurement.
{"formula": "RuO2", "space_group": "Pa-3", "property": "altermagnetism and spin splitting", "method": {"name": "r²SCAN", "program": "The DFT code and BoltzTraP2 26.3.1", "known_error": "Its classing of a given order agreed with a second analysis for all 137 antiferromagnets in our tests, and r²SCAN overstated the largest splitting by 40% in the one metal that we set against photoemission (Yang et al., arXiv:2405.12575)."}, "notes": ["These values belong to the calculated collinear order, which may well not be the real one, and another order would have others.", "A mean splitting is over a k-mesh with points where symmetry allows no splitting, which in our tests made it typically 5% too low, and can hide most of a small one.", "The search can miss an order that alternates from cell to cell, which would be no altermagnet. In our tests on 166 altermagnets that such a search had put below all other sorts of order, a missed one cut that lead by over 25% in a quarter of them, and lay below the altermagnet in two.", "The remaining notes are on the crystal's structure and ground state.", "A real form can lie above another if it is made at high pressure or temperature. DFT can also misrank two forms, as r²SCAN puts rutile above anatase, and hcp Co above bcc.", "Without a U, r²SCAN can turn an insulating oxide or halide with moments into a metal.", "r²SCAN can give a metal moments that are too large, or that the real one lacks, and can choose the wrong order."], "caution": "The crystal's structure or ground state is in some doubt; see the notes after the results.", "values": {"is_altermagnet": true, "largest_spin_moment_within_a_sphere_μB": 0.57, "wave_type": "d", "mean_splitting_in_the_top_1_eV_of_filled_states_eV": 0.067, "mean_splitting_in_the_bottom_1_eV_of_empty_states_eV": 0.08, "largest_splitting_in_those_filled_states_eV": 0.312, "largest_spin_polarisation_of_a_current_percent": 7, "is_clearly_below_other_sorts_of_order": false, "best_other_order_less_best_altermagnet_meV_per_magnetic_atom": 1.8}, "structure": {"cell": {"a": 4.848}, "sites": [["Ru", "4a", 0, 0, 0], ["O", "8c", 0.3503, 0.3503, 0.3503]], "relaxed_in": "r²SCAN", "starting_structure": "a calculated one from the Materials Project"}, "ground_state": {"method": "r²SCAN", "program": "dft", "energy_above_hull_meV_per_atom": 74, "magnetic_order": "antiferromagnetic"}, "notes_on_the_results": {"notes": ["In the calculated order, spins are opposed in 2/3 of the Ru–Ru pairs at 3.43 Å and in none at 4.85 Å. The real crystal's pattern can be another.", "It is an altermagnet, of d-wave type. No translation or inversion takes one spin's atoms to the other's, but a twofold screw rotation does. So the two spins' bands are split, with a sign that changes across two surfaces through Γ. Of the orders that were searched, the best that isn't an altermagnet lies within 4 meV per Ru of it, which is too close to rank. That compares the best order of each sort on the structure and k-points of the search's rougher runs, and so leaves out what each gains by relaxing.", "The splittings leave out spin–orbit coupling, and are between each band and the same band of the other spin at its k-point. The largest splitting found in the top 1 eV of the filled states is 0.31 eV, between −0.79 and −0.47 eV from the Fermi level, at a point near k = (0.5, 0.25, 0.15). Bands are paired in order of energy, which understates a splitting where they cross. By BoltzTraP2, at 300 K and with one relaxation time for both spins, a current is polarised by up to 7%, one way along [1 1 0] and the other way along [1 −1 0]. Here k is in the reciprocal axes of the conventional cell.", "The remaining notes are on the crystal's structure and ground state.", "The crystal lies 74 meV per atom above another structure of this formula, a measured one (COD 9007541) in space group P4_2/mnm.", "The ground state leaves out spin–orbit coupling, which is strong on Ru, and can change or remove the moments, and with them the order and any gap."]}, "run_times": {"this_property": ["BoltzTraP2, band interpolation and Boltzmann transport for one spin (12 atoms, 7 bands, 510 irreducible k-points): 4 s on 16 vCPUs (Intel Xeon)."]}}